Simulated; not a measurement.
{"what": "The least recoil energy that knocks SiHF off a surface, as in sputtering and in the ion step of plasma atomic layer etching", "surface": "Si(110), with one H on each top Si atom, then modified (added HF: 1 in the cell, or 0.8 per nm²)", "kick": "It's given to the group SiHF, led by its Si, along the outward normal. All its atoms get the same velocity, whereas a real collision usually hits one. Of a recoil of the Si alone, only 58% would be the motion of the group as a whole, so its threshold could be quite different.", "series": "Other records change the material, its ending, the modifier, its coverage, the kicked atoms or the angle.", "method": "Born–Oppenheimer molecular dynamics in plane-wave PAW DFT, with r²SCAN in VASP, a cutoff of 400 eV and no dipole correction. It has a shifted 2×2 mesh, Gaussian smearing of 0.08 eV, whose free energy it follows, and the PAW files F, H and Si.", "search": "The kicked atoms are given one common velocity, and the rest start still, at 0 K. Velocity Verlet moves them on VASP's forces, with no thermostat and a time step that keeps each move under about 0.1 Å. As bonds stretch, the electrons are solved again from spin-polarised starts, and a lower state is taken. A trial near the threshold then goes back to about where that state became the lower. The energy that it still gains is added to the outward motion of the kicked atoms and their ligands. A trial ends once the leading atom has turned back, or has come clear, with whatever it carries, by 2.5 Å more than the covalent radii's sum and at least 4 Å, or by 0.8 Å less once it's over the whole slab and pulled by under 0.2 eV/Å. One that does neither in 1.6 ps or 700 steps, or that nears the slab's next image, counts as not leaving. One that is clear counts as leaving if it has energy to spare. That is its kinetic energy along the normal, less the binding that remains and the numerical drift of the total energy, of which a hot molecule, or one with atoms that weren't kicked, is charged only its rise's share. The binding comes from the slab and the fragment calculated apart, each neutral and as it stands. Kicks are tried until one that takes it off and one that doesn't lie within 6%. That assumes that a stronger kick never does less, which can fail where the atom runs into others or can take them with it. Where that seemed likely, a weaker kick was tried too.", "limits": "This is one site and one direction, and counts only the first flight. What leaves is taken to be neutral, and the electrons stay in their lowest state that was found. Their total spin is free to change, which a real flight may be too quick for, and would then cost more. There are no vibrations, which would spread the threshold, and no spin–orbit coupling, which would lower it for a heavy open-shell atom. It isn't the ion energy at which sputtering begins, since an ion passes on only part of its energy, and that has to be turned outwards.", "check_against_measurements": "Three thresholds in r²SCAN were checked against electron-beam damage. A threshold's largest part is the energy to free an atom, which was checked by 24 elements' cohesive energies, without zero-point or spin–orbit terms. In r²SCAN those are a mean of 0.36 eV (6%) off, and the differences between elements 0.51 eV (25%), of which 94% have the right sign. The three thresholds meet the marks that were set beforehand, but those differences miss theirs, of 20%, so a comparison between elemental solids is rough. Si's own cohesive energy is 4.67 eV, 0.2% over its sublimation enthalpy at 298 K (CODATA, 1989). Its bonds to other elements weren't checked.", "slab": "FH₂₅Si₆₀, over 125 Å². The slab was cut from the bulk crystal, with 5 atomic layers and an H-capped back. The lowest layer and its H are held. The modified layer is the lowest, in r²SCAN+rVV10 in our DFT code, of those that learned potentials proposed after 4,017 trial structures. A plasma leaves a layer that is less ordered, and often thicker. Its lattice is r²SCAN+rVV10's, from our DFT code. Its free atoms were relaxed in r²SCAN in VASP, to a largest force of 0.02 eV/Å.", "threshold_in_r²SCAN": {"eV": 6.39, "between_eV": [6.215, 6.557], "found": "as the middle of those two kicks, to within 2.7%", "the_Si_leaves_just_above_it_as": "SiHF", "ratio_to_the_frozen_removal_energy": 1.35}, "the_kicked_atoms": {"about": "In r²SCAN, before the kick. Bonds are judged by distance, up to 1.25 times the covalent radii's sum, but none is counted between a compound's cations, and only one for an H on a non-metal. Bader's charges scatter by about 0.1 e between like atoms, and divide a bond between the host's own atoms unreliably.", "kicked_mass_Da": 48.1, "depth_of_the_Si_under_the_highest_atom_Å": 1.45, "bonds_to_the_rest_Å": {"Si–Si": [2.37, 2.37]}, "bonds_within_the_group_Å": {"Si–H": [1.49], "Si–F": [1.62]}, "Bader_charges_e": {"the_kicked_Si": 1.35, "the_whole_group": -0.12, "mean_of_the_atoms_that_hold_it": {"Si": 0.66}}, "the_slab's_gap_on_these_k_points_eV": 2.13}, "frozen_removal_energy": {"about": "The energy to take the kicked atoms far away with every atom frozen, theirs and the slab's, as single points on the r²SCAN structure. The slab and the free atoms are each neutral, and each the lowest that a few starting spins led to. The other methods start from r²SCAN's electronic states, and only rVV10 has long-range dispersion. Nothing relaxes, so it's more than a desorption energy.", "eV": {"r²SCAN": 4.73, "r²SCAN+rVV10": 4.9, "PBEsol": 4.66, "RPBE": 4.04, "HSE06": 4.67}, "the_methods": "agree that it costs energy", "spread_eV": 0.86, "spread_%_of_r²SCAN's": 18.1, "moments_in_r²SCAN_μB": {"free SiHF": 0, "the slab that is left": 0.0}}, "trials_in_r²SCAN": [{"kick_eV": 6.215, "outcome": "the Si turned back", "after_fs": 105, "steps_calculated": 70, "highest_rise_of_the_group's_centre_Å": 2.19, "drift_of_the_total_energy_%_of_the_kick": 1.2}, {"kick_eV": 6.557, "outcome": "SiHF leaves", "after_fs": 115, "steps_calculated": 97, "highest_rise_of_the_group's_centre_Å": 2.84, "kinetic_energy_along_the_normal_eV": 0.29, "binding_that_remains_eV": 0.09, "spare_eV": 0.13, "gained_by_changes_of_spin_state_eV": 0.04, "drift_of_the_total_energy_%_of_the_kick": 1.1}, {"kick_eV": 6.918, "outcome": "SiHF leaves", "after_fs": 96, "steps_calculated": 76, "highest_rise_of_the_group's_centre_Å": 2.88, "kinetic_energy_along_the_normal_eV": 0.83, "binding_that_remains_eV": 0.09, "spare_eV": 0.67, "gained_by_changes_of_spin_state_eV": 0.03, "drift_of_the_total_energy_%_of_the_kick": 1.1}], "the_slowest_flight_that_left": {"about": "In r²SCAN, after the kick of 6.557 eV. The rise, the kinetic energy and the pull are along the normal, for the centre of mass of the kicked atoms with any ligands that hung on them, less any that have broken away. Their moment is that within the PAW spheres, which hold only part of it.", "columns": ["fs", "rise_Å", "kinetic_energy_eV", "the_cell's_potential_energy_eV", "pull_back_eV_per_Å", "moment_μB"], "rows": [[10.3, 0.52, 5.78, 0.75, 2.7, 0.0], [22.3, 1.05, 4.04, 2.23, 3.58, 0.0], [35.8, 1.53, 2.36, 3.67, 3.37, 0.0], [55.3, 2.01, 0.99, 4.93, 1.93, 0.01], [86.8, 2.51, 0.41, 5.66, 0.59, 0.01]], "hardest_pull_eV_per_Å": 3.58, "at_a_rise_of_Å": 1.22, "as_SiHF_comes_clear": {"angle_from_the_normal_deg": 14, "kinetic_energy_of_its_sideways_motion_eV": 0.02, "kinetic_energy_of_its_rotation_and_vibration_eV": 0.0, "kinetic_energy_of_the_slab_eV": 0.68, "largest_move_of_an_atom_of_the_slab_Å": 0.47}}, "tests_of_the_method": {"The frozen removal energy in r²SCAN on a Γ-centred 3×3 mesh": {"eV": 4.72, "difference_eV": 0.0, "difference_%": -0.1}}, "structure": {"about": "In Å, with atoms counted from 0.", "cell": [[11.531, 0.0, 0.0], [0.0, 10.872, 0.0], [0.0, 0.0, 25.4]], "symbols": ["Si", "Si", "Si", "Si", "Si", "Si", "Si", "Si", "Si", "Si", "Si", "Si", "H", "H", "H", "H", "H", "H", "H", "H", "H", "H", "H", "H", "Si", "Si", "Si", "Si", "Si", "Si", "Si", "Si", "Si", "Si", "Si", "Si", "Si", "Si", "Si", "Si", "Si", "Si", "Si", "Si", "Si", "Si", "Si", "Si", "Si", "Si", "Si", "Si", "Si", "Si", "Si", "Si", "Si", "Si", "Si", "Si", "Si", "Si", "Si", "Si", "Si", "Si", "Si", "Si", "Si", "Si", "Si", "Si", "H", "H", "H", "H", "H", "H", "H", "H", "H", "H", "H", "H", "F", "H"], "positions": [[9.609, 4.077, 3.214], [9.609, 9.513, 3.214], [1.922, 4.077, 3.214], [1.922, 9.513, 3.214], [5.766, 4.077, 3.214], [5.766, 9.513, 3.214], [7.687, 0.0, 3.214], [7.687, 5.436, 3.214], [0.0, 0.0, 3.214], [0.0, 5.436, 3.214], [3.844, 0.0, 3.214], [3.844, 5.436, 3.214], [9.609, 3.203, 2.0], [9.609, 8.639, 2.0], [1.922, 3.203, 2.0], [1.922, 8.639, 2.0], [5.766, 3.203, 2.0], [5.766, 8.639, 2.0], [7.687, 0.874, 2.0], [7.687, 6.31, 2.0], [0.0, 0.874, 2.0], [0.0, 6.31, 2.0], [3.844, 0.874, 2.0], [3.844, 6.31, 2.0], [0.0, 6.794, 5.133], [-0.002, 1.357, 5.128], [3.847, 6.795, 5.133], [3.849, 1.357, 5.127], [7.689, 6.793, 5.129], [7.688, 1.358, 5.129], [9.609, 2.718, 5.129], [9.608, 8.154, 5.128], [1.924, 2.71, 5.113], [1.924, 8.15, 5.125], [5.767, 2.72, 5.129], [5.769, 8.154, 5.128], [1.923, 9.508, 7.044], [1.922, 4.079, 7.014], [5.775, 9.51, 7.05], [5.766, 4.083, 7.048], [9.607, 9.508, 7.051], [9.612, 4.076, 7.05], [0.001, 5.435, 7.056], [-0.001, -0.009, 7.043], [3.842, 5.436, 7.057], [3.849, -0.011, 7.041], [7.691, 5.438, 7.053], [7.692, 0.008, 7.055], [3.859, 1.342, 8.962], [3.834, 6.79, 8.984], [7.689, 1.384, 8.969], [7.689, 6.789, 8.981], [-0.008, 1.341, 8.965], [0.011, 6.789, 8.982], [1.924, 8.157, 8.967], [1.925, 2.666, 8.876], [5.764, 8.15, 8.973], [5.756, 2.731, 8.97], [9.614, 8.149, 8.974], [9.624, 2.726, 8.973], [5.739, 4.086, 10.891], [5.774, 9.536, 10.874], [9.635, 4.082, 10.892], [9.602, 9.534, 10.876], [1.915, 4.881, 12.018], [1.922, 9.513, 10.882], [3.84, 10.859, 10.88], [3.94, 5.601, 11.016], [7.689, 10.883, 10.865], [7.688, 5.402, 10.881], [0.004, 10.858, 10.884], [-0.101, 5.599, 11.01], [5.754, 3.206, 12.096], [5.801, 8.692, 12.103], [9.625, 3.204, 12.099], [9.577, 8.69, 12.104], [1.925, 3.428, 12.324], [1.924, 8.632, 12.088], [4.395, 6.632, 11.998], [7.691, 0.872, 12.086], [7.691, 6.269, 12.096], [-0.548, 6.63, 11.997], [3.836, 11.742, 12.084], [11.542, 11.742, 12.087], [1.882, 5.619, 13.464], [1.925, 3.576, 10.065]], "held_atoms": [0, 1, 2, 3, 4, 5, 6, 7, 8, 9, 10, 11, 12, 13, 14, 15, 16, 17, 18, 19, 20, 21, 22, 23], "kicked_atoms": [64, 76, 84], "direction_of_the_kick": [0, 0, 1], "moves_of_over_0.2_Å_by_the_end_of_the_trial_at_6.557_eV": {"Si 42": [0.03, 0.03, 0.27], "Si 44": [-0.02, 0.02, 0.27], "Si 49": [-0.02, -0.12, 0.39], "Si 53": [0.03, -0.13, 0.41], "Si 60": [0.03, -0.04, 0.22], "Si 62": [-0.02, -0.03, 0.23], "Si 64": [-0.05, 0.56, 2.78], "Si 67": [0.18, 0.06, 0.39], "Si 71": [-0.17, 0.07, 0.43], "H 72": [0.16, -0.07, 0.19], "H 74": [-0.17, -0.07, 0.18], "H 76": [0.02, 0.49, 2.43], "H 78": [0.14, 0.08, 0.38], "H 81": [-0.18, 0.11, 0.39], "F 84": [-0.06, -0.03, 2.95]}}, "run_times": ["r²SCAN relaxation in VASP (86 atoms): 552 s on 32 vCPUs (Intel Xeon).", "single point in VASP (r²SCAN), 6 runs (83 to 86 atoms): 82 to 626 s each on 32 vCPUs (AMD EPYC, Intel Xeon).", "single points of a free atom or molecule in VASP, in several spin states (r²SCAN), 3 runs (3 atoms): 37 to 52 s each on 16 vCPUs (AMD EPYC, Intel Xeon).", "a leg of a r²SCAN trajectory in VASP, 5 runs (86 atoms): 1,513 to 4,720 s each on 32 vCPUs (AMD EPYC, Intel Xeon).", "single points in VASP (r²SCAN, r²SCAN+rVV10, PBEsol, RPBE), 2 runs (83 to 86 atoms): 151 to 483 s each on 32 vCPUs (AMD EPYC).", "single points of a free atom or molecule in VASP, in several spin states (r²SCAN, r²SCAN+rVV10, PBEsol, RPBE) (3 atoms): 59 s on 16 vCPUs (AMD EPYC).", "r²SCAN single point in VASP, with Bader's charges by critic2 (86 atoms): 98 s on 32 vCPUs (Intel Xeon).", "single points in VASP (r²SCAN, HSE06), 2 runs (83 to 86 atoms): 628 to 1,563 s each on 32 vCPUs (AMD EPYC).", "single points of a free atom or molecule in VASP, in several spin states (r²SCAN, HSE06) (3 atoms): 51 s on 16 vCPUs (AMD EPYC)."]}